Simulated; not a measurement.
{"formula": "LaRh2Ga2", "space_group": "P4/nmm", "property": "surface energy and work function", "of": {"face": "(1 0 0)", "termination": "LaRh2Ga2, with LaRh2Ga2 at 2.17 Å beneath it as cut"}, "method": {"name": "r²SCAN on a slab", "program": "dft", "known_error": "In our r²SCAN tests, work functions were 0.2 eV too low on average and up to 0.7 (37 faces of 16 crystals), and five elements' mean surface energies within 21% of measurement; compounds' are untested."}, "notes": ["The surface stress is rough: in our test on one face of a metal, it went from 0.8 to 1.9 N/m with the mesh and the thickness.", "The cut breaks 13.8 La–Ga (3.28 to 3.39 Å), 13.8 La–Rh (3.23 to 3.35 Å), 9.2 Rh–Ga (2.49 to 2.51 Å), 4.6 Ga–Ga (3.06 Å) and 4.6 Rh–Rh (3.06 Å) bonds per nm², for the two new faces together.", "The slab is bare and stoichiometric. A learned potential (PET-OMat) chose its cut and starting positions, from which r²SCAN relaxed it, with its middle held. A reconstruction may have been missed, and no other thickness was tried."], "caution": "The crystal's structure or ground state is in some doubt; see the notes after the results.", "values": {"surface_energy_J_per_m2": 1.38, "work_function_eV": 3.84, "tensile_surface_stress_averaged_over_directions_N_per_m": 1.4, "outer_atoms_move_out_from_slab_middle_A": {"La": -0.2, "Rh": {"least": -0.18, "greatest": -0.08}, "Ga": {"least": 0.02, "greatest": 0.17}}}, "structure": {"origin_choice": 2, "cell": {"a": 4.334, "c": 10.019}, "sites": [["La", "2c", 0.25, 0.25, 0.2392], ["Rh", "2a", 0.75, 0.25, 0], ["Rh", "2c", 0.25, 0.25, 0.6266], ["Ga", "2b", 0.75, 0.25, 0.5], ["Ga", "2c", 0.25, 0.25, 0.8776]], "relaxed_in": "r²SCAN", "starting_structure": "a calculated one from the Open Quantum Materials Database", "slab": {"atoms": 30, "thickness_A": 13.0, "surface_cell": {"a": 4.33, "b": 10.02, "gamma": 90.0}}}, "ground_state": {"method": "r²SCAN", "program": "dft", "energy_above_hull_meV_per_atom": 12, "magnetic_order": "none"}, "notes_on_the_results": {"notes": ["The remaining notes are on the crystal's structure and ground state.", "The crystal lies 12 meV per atom above another structure of this formula, one from OQMD in space group I4/mmm."]}, "run_times": {"this_property": ["The learned potential PET-OMat, first guess at the structure, which DFT may not use (10 atoms): 12 s on 4 vCPUs (AMD EPYC).", "The learned potential PET-OMat, screening and relaxations of candidate slabs, 3 runs (at most 112 atoms): from 34 s (1 face) to 3.5 min (13 faces) on 16 vCPUs (Intel Xeon), summing to 4.7 min.", "r²SCAN relaxation in a fixed cell, 4 runs (cell with vacuum): from 28 s (20 atoms, 81 k-points, 5 steps) to 2.9 min (40 atoms, 24 k-points, 10 steps) on 16 vCPUs (AMD EPYC), summing to 5.9 min.", "r²SCAN single point, 8 runs: from 15 s (10 atoms, 1,183 k-points) to 78 s (40 atoms, 91 k-points, cell with vacuum) on 16 vCPUs (AMD EPYC), summing to 5.4 min.", "Together these used 4.3 vCPU-hours.", "These runs were for 4 cuts of its faces together."]}}